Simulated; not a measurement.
{"property": "capture of carriers at a defect's level", "host": "β-Ga₂O₃", "formula": "Ga2O3", "space_group": "C2/m", "defect": "Fe on a site of Ga next to Si on a site of Ga", "symbol": "Fe_Ga–Si_Ga", "level": "(+2/+1)", "series": ["Capture at the levels of Fe_Ga–Si_Ga in β-Ga₂O₃", "Capture at the (+2/+1) level of Fe_Ga in β-Ga₂O₃, alone and with a neighbouring defect", "Capture at the (+2/+1) level of Si_Ga in β-Ga₂O₃, alone and with a neighbouring defect"], "method": "Every value is calculated by DFT, and not measured, in our plane-wave PAW DFT code. Each is under its method's name: the screened hybrid HSE06; DD-r²SCAN, which is r²SCAN with a share of 1/ε∞ = 0.265 of unscreened exact exchange; the middle-range hybrid HISS; or plain r²SCAN, whose gap is too narrow. The cell has 170 sites, on r²SCAN's lattice, with one mean-value k-point and smooth cutoffs centred on 510 eV (HSE06 and HISS) and 540 eV (DD-r²SCAN and r²SCAN). Each charge's start came from a search of many sites, shapes and spins in r²SCAN and HSE06, on an earlier build. HSE06 relaxed those starts. To find two states that a downhill path joins, one charge's structure is then given the other charge and relaxed. Each method relaxed both states at those spins, and followed each along the line through the minima, with closed shells kept unpolarised. Lower electronic states were searched for at both minima's structures, and not at the other points. The points take a looser SCF tolerance than the default, which moved a test's energy by under 0.2 meV. Where the carrier leaves its orbital on the defect, the difference of the two curves is extended as a straight line. Levels have Kumagai and Oba's correction (Phys. Rev. B 89, 195205), and count from that method's own band edges. The ions beyond the cell are added, as a second vibration that a point charge displaces, to the relaxation energies, Huang–Rhys factors, light, barriers and cross-sections. Cross-sections follow Alkauskas, Yan and Van de Walle (Phys. Rev. B 90, 075202), on each method's anharmonic curves. All take HSE06's electron–phonon coupling with the bands within 26 meV of the edge, uncorrected for the cell's charge, and a point charge's Sommerfeld factor at HSE06's harmonic mean mass. That analysis is by our own code. There is no spin–orbit coupling, dispersion term, vibrational entropy or narrowing of the gap by vibrations.", "lab_check": {"result": "This kind missed most of the marks that were set before it was compared with measurements. Only its levels passed. The figures are HSE06's, mostly for Si, Ge and GaN, and no gate oxide or silicon nitride was checked.", "levels": "Passed in HSE06 and DD-r²SCAN, and missed in the other two. 55 of 57 were found, and missed by 0.13 eV on average (10% of the gap), and by up to 0.67. DD-r²SCAN's missed by 0.13, HISS's by 0.18 and r²SCAN's by 0.28. Differences within a host missed by 0.14 eV, which is 90% of their mean size, though those over 0.2 eV had the right sign in 93% of pairs. The only three in oxides (Ga₂O₃ and ZnO) were all about 0.4 eV too shallow (34 to 71% of their depth). HSE06's gaps of GaN and AlN are 8% too narrow, and the other hybrids' 5 to 16% too wide. Oxides' gaps may be further off.", "relaxation_energies": "Missed. 20 were too large by 0.17 eV on average (53% of the measured mean), as an offset and not a factor, and the other hybrids' were larger still. In GaN about 0.07 eV of that comes from how the measured ones are defined. Changes within a host were good to 28%, and those over 0.1 eV had the right sign in 96% of pairs. Ten phonon energies were 37% too low, largely as they leave out the ions beyond the cell.", "light": "Missed. All 16 energies were too low, by 0.45 eV on average (17%; DD-r²SCAN's missed by 12% and HISS's by 11%) and by up to 1.3 in ZnO, though changes over 0.2 eV within a host all had the right sign. Ten widths in GaN were within 11% on average, but their order was unreliable.", "cross_sections": "Missed badly. 30 of 44 got a value. The 16 that release under three times their relaxation energy were off by a median factor of 10, and by up to 10⁵. The other 14 were off by a median factor of about 6,000, and by up to 10¹⁰ or more, nearly all too low, as were all 7 at attractive centres.", "barriers": "Missed. The cross-sections' own had a value for only 11, which missed by 0.02 eV on average, or as much as their size. Of the 16 classical barriers on the curves, 8 were under 0.1 eV, and the rest were 0.12 to 2.3 eV. So a high barrier or a small cross-section here doesn't show that the real capture is slow."}, "known_error": "A random sample, of 69 levels of 25 defects, was repeated in HSE06 in a cell about twice as large, at one k-point. In gaps over 2 eV the levels moved by 0.3% of the gap on average, the relaxation energies by 1.5% of their mean and the barriers by 5% of theirs. In narrower gaps those were 1.3%, 7% and 27%, the last mostly in a few cases. Cross-sections typically moved under twofold, but at worst by over 10⁵ (in Ge). By the later, fuller set of those repeats, about one in nine distances between the minima, and one in seven Huang–Rhys factors, moved by 10% or more. Searching 26 crossings in all coordinates changed their barriers by about 20% of their mean, and lowered 5 by over 0.1 eV. In a small cell, VASP's HSE06 repeated 172 sums of the two relaxation energies to 0.3% of their mean in the wider gaps, and to 0.5% in the narrower. In one more it ended in another electronic state, and was 55% higher. A barrier that rests on an extended curve is rough. Searching 61 defects again, with three times the random moves, found a lower state at 7 of their 183 stable charges (4%).", "definitions": "Q is the mass-weighted distance along the straight line from the higher charge's minimum (x = 0) to the lower's (x = 1). A charge's relaxation energy is its energy at the other's structure above its own minimum. Its phonon energy is from the cell's curvature along Q about that minimum, and its Huang–Rhys factor counts the phonons in its relaxation. A barrier on the curves is the least classical energy at which the two states meet, with the carrier at its band's edge. Tunnelling or a crossing off the line can make a real activation energy far lower, and a repulsive centre's field adds to it. Marcus's is (released − λ)²/4λ, for the mean relaxation energy λ, where the two are within twofold. A capture is inverted if it releases more than the final charge's relaxation energy. Light's energies are vertical ones, between the level and that band's edge. They're given where they lie in the gap and both charges keep the carrier on the defect, and don't show that it glows. A width is at half height, for a Gaussian. It takes one vibration along the line for all those in the cell, and so is narrower than they would give wherever soft and stiff ones both take part. A cross-section is for direct capture by many phonons alone, into one final structure, and is the coefficient over √(3kT/m), with the density-of-states mass. It leaves out capture through excited or hydrogen-like states, other vibrations, Auger capture and light, so a real one can be far larger. The carrier is taken to be in its band, though many oxides trap holes by themselves. A host's atom between the sites, with an empty site beside it, has sometimes just swung aside by about 1 Å, with its bonds whole. A small v is a vacancy.", "notes_with_values_in_HSE06_unless_they_name_another_method": ["In this host HSE06 traps a hole with no defect, about 0.24 eV from its band's edge. So a defect binds one only by as much as its level is deeper than that.", "Some of these results are doubtful; see the notes after them."], "band_gap_eV": {"HSE06": 4.21, "DD-r²SCAN": 5.54, "HISS": 5.39, "r²SCAN": 3.02}, "level_above_valence_band_eV": {"HSE06": 0.41, "DD-r²SCAN": 0.65, "HISS": 0.56, "r²SCAN": 0.26}, "distance_between_the_minima_u½Å": {"HSE06": 2.1, "DD-r²SCAN": 2.13, "HISS": 2.29, "r²SCAN": 1.95}, "longest_move_of_an_atom_Å": {"HSE06": 0.15, "DD-r²SCAN": 0.14, "HISS": 0.15, "r²SCAN": 0.14}, "part_of_each_relaxation_energy_from_ions_beyond_the_cell_eV": 0.3, "states": [{"charge": 2, "net_spin_μB": 4, "structure_in_HSE06": "One Fe lies on a 6-fold site of Ga, with 6 O at 1.83 to 2.33 Å. One Si lies on a 4-fold site of Ga, with 4 O at 1.64 to 1.66 Å. Those two atoms are 3.52 Å apart.", "relaxation_is_a_rough_one_from_an_extended_curve_in": "r²SCAN", "relaxation_energy_eV": {"HSE06": 0.95, "DD-r²SCAN": 0.93, "HISS": 1.05, "r²SCAN": 0.86}, "phonon_energy_meV": {"HSE06": 39, "DD-r²SCAN": 37, "HISS": 38, "r²SCAN": 39}, "Huang_Rhys_factor": {"HSE06": 21.0, "DD-r²SCAN": 21.0, "HISS": 24.0, "r²SCAN": 18.0}}, {"charge": 1, "net_spin_μB": 5, "structure_in_HSE06": "One Fe lies on a 6-fold site of Ga, with 6 O at 1.93 to 2.28 Å. One Si lies on a 4-fold site of Ga, with 4 O at 1.64 to 1.65 Å. Those two atoms are 3.49 Å apart.", "relaxation_energy_eV": {"HSE06": 1.19, "DD-r²SCAN": 1.19, "HISS": 1.32, "r²SCAN": 1.06}, "phonon_energy_meV": {"HSE06": 40, "DD-r²SCAN": 39, "HISS": 39, "r²SCAN": 40}, "Huang_Rhys_factor": {"HSE06": 26.0, "DD-r²SCAN": 26.0, "HISS": 30.0, "r²SCAN": 23.0}}], "electron_capture": {"reaction": "Fe_Ga–Si_Ga(+2) + e⁻ → Fe_Ga–Si_Ga(+1)", "centre": "attractive", "energy_released_eV": {"HSE06": 3.8, "DD-r²SCAN": 4.89, "HISS": 4.83, "r²SCAN": 2.76}, "Marcus's_barrier_eV": {"HSE06": 1.73, "DD-r²SCAN": "over 2.5", "HISS": "over 2.5", "r²SCAN": 0.85}, "emitted_light_eV": {"HSE06": 2.6, "DD-r²SCAN": 3.71, "HISS": 3.51, "r²SCAN": 1.7}, "its_width_at_0_K_eV": {"HSE06": 0.61, "DD-r²SCAN": 0.6, "HISS": 0.63, "r²SCAN": 0.57}, "doubts_on_the_cross_section": "In HSE06 the capture releases over three times its relaxation energy, where one vibration gives far too little, and other routes usually take over. The coupling along the line is very weak, as it is where symmetry forbids it, so other vibrations, or a band just past the edge, may carry the capture. An attractive centre often captures much faster through its hydrogen-like states.", "direct_multiphonon_cross_section_at_300_K_cm²": {"HSE06": "under 1e-24", "DD-r²SCAN": "under 1e-24", "HISS": "under 1e-24", "r²SCAN": 1.5e-23}, "in_HSE06": {"coupling_eV_per_u½Å": 0.0003, "coupling_taken_at": "Fe_Ga–Si_Ga(+1)", "Sommerfeld_factor_at_300_K": 15.0}}, "hole_capture": {"reaction": "Fe_Ga–Si_Ga(+1) + h⁺ → Fe_Ga–Si_Ga(+2)", "centre": "repulsive", "energy_released_eV": {"HSE06": 0.41, "DD-r²SCAN": 0.65, "HISS": 0.56, "r²SCAN": 0.26}, "barrier_on_the_curves_eV": {"HSE06": 0.09, "DD-r²SCAN": 0.03, "HISS": 0.07}, "Marcus's_barrier_eV": {"HSE06": 0.1, "DD-r²SCAN": 0.04, "HISS": 0.08, "r²SCAN": 0.13}, "absorbed_light_that_frees_the_carrier_eV": {"HSE06": 1.6, "DD-r²SCAN": 1.83, "HISS": 1.88, "r²SCAN": 1.32}, "doubts_on_the_cross_section": "A point charge overstates the repulsion of so heavy or weakly screened a carrier.", "direct_multiphonon_cross_section_at_300_K_cm²": {"HSE06": 1.6e-21, "DD-r²SCAN": 2e-20, "HISS": 4e-21, "r²SCAN": 4.6e-22}, "its_range_among_the_hybrids_in_decades": 1.1, "in_HSE06": {"coupling_eV_per_u½Å": 0.013, "coupling_taken_at": "Fe_Ga–Si_Ga(+2)", "Sommerfeld_factor_at_300_K": 1.4e-05, "coefficient_at_300_K_cm³_per_s": 9.5e-15, "cross_section_cm²": {"150 K": 2.2e-23, "450 K": 1.4e-20}, "its_activation_energy_near_300_K_eV": 0.15}}, "agreement_between_methods": {"the_level_lies": {"in the gap's lower half": "HSE06, DD-r²SCAN, HISS and r²SCAN"}, "the_lower_barrier_on_the_curves_is": {"the hole's": "HSE06, DD-r²SCAN, HISS and r²SCAN"}, "the_electron's_capture_is": {"inverted": "HSE06, DD-r²SCAN, HISS and r²SCAN"}, "the_hole's_capture_is": {"not inverted": "HSE06, DD-r²SCAN, HISS and r²SCAN"}, "range_of_λ_among_the_hybrids_as_percent_of_its_mean": 12}, "atoms_in_HSE06": {"orbital_that_takes_the_carrier": "By Löwdin's projections at x = 0.5 and one k-point, which can make like atoms differ, it has 27% on Fe1 (mostly d), 17% on O7 (mostly p), 17% on O5 (mostly p), 13% on O9 (mostly p) and 12% on O6 (mostly p), and 2% on the half of the atoms that is furthest from the defect.", "bonds_and_near_distances_that_change_most_Å_from_+2_to_+1": ["O9–Fe1 1.934 → 2.084", "O7–Fe1 1.896 → 2.040", "O5–Fe1 1.829 → 1.949", "Ga1–O9 2.209 → 2.090", "O7–Ga3 2.170 → 2.056", "Ga2–O5 2.036 → 1.928"], "columns": "atom | place at x = 0, in Å from the defect's middle | move to x = 1, in Å | moments at x = 0 and 1, in μB | Bader charges likewise", "nearest_atoms": ["Fe1 | 0.75 -0.80 -1.38 | -0.01 0.02 -0.02 | 3.53 4.24 | 2.03 1.97", "Si1 | -0.75 0.80 1.38 | 0.01 -0.03 -0.02 | 0.00 0.01 | 3.29 3.29", "O1 | -0.33 0.79 2.96 | 0.00 -0.01 -0.01 | 0.00 0.00 | -1.54 -1.54", "O2 | -1.65 2.16 1.10 | 0.01 -0.02 -0.01 | 0.00 0.00 | -1.52 -1.52", "O3 | -1.63 -0.56 1.08 | 0.00 -0.03 0.01 | 0.00 0.00 | -1.51 -1.52", "O4 | 0.48 0.83 0.27 | 0.00 -0.05 -0.02 | 0.05 0.05 | -1.53 -1.54", "O5 | 1.01 0.67 -2.43 | 0.05 0.12 -0.07 | 0.06 0.14 | -1.18 -1.32", "O6 | -1.09 -0.77 -1.66 | -0.10 0.01 -0.02 | 0.06 0.11 | -1.23 -1.32", "O7 | 2.54 -0.71 -0.75 | 0.10 0.00 0.09 | -0.01 0.09 | -1.22 -1.34", "O8 | 1.09 -2.30 -2.55 | 0.01 0.00 0.01 | 0.21 0.16 | -1.27 -1.31", "O9 | 0.58 -2.16 -0.01 | 0.01 -0.12 0.06 | 0.01 0.08 | -1.25 -1.34", "Ga1 | 0.78 -3.85 -1.42 | -0.02 0.04 0.05 | 0.01 0.01 | 2.05 2.05", "Ga2 | 0.73 2.35 -1.30 | 0.01 0.00 -0.08 | 0.01 0.01 | 2.05 2.05", "Ga3 | 2.47 0.81 0.79 | 0.02 -0.04 -0.03 | 0.00 0.01 | 2.06 2.06"]}, "curves_in_HSE06": {"columns": "x | Q in u½Å | the cell's energy in eV above its own minimum, of Fe_Ga–Si_Ga(+2) | of Fe_Ga–Si_Ga(+1). Brackets mark a point that the curve leaves out, as one charge's electrons are changing their state there or before it, and a dash one that wasn't obtained.", "points": ["-1.61 | -3.38 | 2.631 | (6.498)", "-1.22 | -2.57 | 1.426 | 4.915", "-0.83 | -1.76 | 0.624 | 3.233", "-0.43 | -0.91 | 0.159 | 1.907", "0.00 | 0.00 | 0.000 | 0.893", "0.25 | 0.53 | 0.047 | 0.493", "0.50 | 1.05 | 0.182 | 0.215", "0.75 | 1.58 | 0.392 | 0.053", "1.00 | 2.10 | 0.657 | 0.000", "1.41 | 2.96 | (0.907) | 0.134", "1.86 | 3.92 | – | 0.592", "2.33 | 4.91 | – | 1.395", "2.83 | 5.96 | – | 2.597"]}, "host_crystal": {"primitive_cell_Å": ["0.0000 3.0398 0.0000", "-1.3888 0.0000 5.6410", "6.1283 -1.5199 0.0022"], "supercell_matrix": [[-2, -2, -1], [-4, 1, 0], [1, -1, -2]], "nearest_image_Å": 12.6, "means_over_directions_in_r²SCAN": {"optical_permittivity": 3.78, "static_permittivity": 11.0, "mean_longitudinal_optical_phonon_meV": 80}, "masses_of_one_band_and_valley_in_HSE06": {"electron": {"density_of_states": 0.27, "harmonic_mean": 0.27}, "hole": {"density_of_states": 3.7, "harmonic_mean": 3.6}}}, "notes_on_the_results": {"notes_with_values_in_HSE06_unless_they_name_another_method": ["In the search for starts this pair at +2 lay above its separated parts at every Fermi level, so there it isn't bound, and would last only while they can't move."]}, "run_times": ["HSE06 relaxation and search for lower electronic states in our DFT code, 3 runs (170 atoms): 32 to 38 s each on one H100.", "HSE06 in our DFT code: both charges' relaxations, the points of both curves, and the searches for lower electronic states (170 atoms): 269 s on one H100.", "HSE06 relaxation of the perfect supercell, and band edges in the primitive cell, in our DFT code (170 atoms): 19 s on one H200.", "HSE06 electron–phonon couplings with the band edges in our DFT code (170 atoms): 204 s on one H100.", "DD-r²SCAN in our DFT code: both charges' relaxations, the points of both curves, and the searches for lower electronic states (170 atoms): 382 s on one H100.", "DD-r²SCAN relaxation of the perfect supercell, and band edges in the primitive cell, in our DFT code (170 atoms): 17 s on one H200.", "HISS in our DFT code: both charges' relaxations, the points of both curves, and the searches for lower electronic states (170 atoms): 344 s on one H100.", "HISS relaxation of the perfect supercell, and band edges in the primitive cell, in our DFT code (170 atoms): 51 s on one H200.", "r²SCAN in our DFT code: both charges' relaxations, the points of both curves, and the searches for lower electronic states (170 atoms): 2,072 s on 32 vCPUs (Intel Xeon Platinum 8488C).", "r²SCAN relaxation of the perfect supercell, and band edges in the primitive cell, in our DFT code (170 atoms): 20 s on 32 vCPUs (AMD EPYC)."]}